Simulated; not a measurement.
{"formula": "Cs3La2CeS6", "space_group": "C2/m", "property": "electric field gradients and quadrupole couplings", "method": {"name": "r²SCAN+rVV10", "program": "dft", "known_error": "In our tests on 74 crystals, none a known magnet or with a U, 83 quadrupole couplings lay typically 10% from the measured ones, but small ones can be far off, and in four salts with nearly degenerate d orbitals Fe's Mössbauer splittings were mostly 1.6 to 3 times too large."}, "notes": ["The gradients are for atoms at rest. Vzz is the tensor's principal value of largest size. A coupling is the size of eQVzz/h, for the isotope's tabulated quadrupole moment Q (Stone, IAEA, INDC(NDS)-0833, 2021). A site's number counts its element's sites in the structure's order.", "Spin–orbit coupling is left out, which can move the gradients at and beside Ce. In our tests it moved some heavy elements' by next to nothing, and Bi's in Bi₂Se₃ by over half.", "The gradients are those of the magnetic state, whose order, uneven filling of the orbitals or slight distortion can give a site a gradient or an asymmetry that the structure's symmetry forbids. Where it makes a site's atoms differ, the largest is given. An NQR line leaves out the hyperfine field of that order, which would split it.", "The remaining notes are on the crystal's structure and ground state.", "r²SCAN leaves the 4f electron of trivalent Ce at the Fermi level, which can make an insulator a metal. A partly filled 4f shell has several states in r²SCAN, and a calculation can end in one that is up to 0.1 eV per atom above the lowest.", "Beside the open 4f shell of trivalent Ce, Eu or Yb, the gap in r²SCAN+rVV10 usually opens at the 4f levels, and was 4 to 8 times too narrow in our tests on five oxides.", "r²SCAN+rVV10 can choose the wrong magnetic order, or give one to a crystal that really has none."], "caution": "The crystal's structure or ground state is in some doubt; see the notes after the results.", "values": {"sites": {"Cs1": {"Vzz_1e21_V_per_m2": -13.9, "asymmetry": 0.01, "isotope": "133Cs", "quadrupole_coupling_size_MHz": 1.15, "highest_NQR_line_MHz": 0.247}, "Cs2": {"Vzz_1e21_V_per_m2": -13.9, "asymmetry": 0.01, "isotope": "133Cs", "quadrupole_coupling_size_MHz": 1.15, "highest_NQR_line_MHz": 0.247}, "La": {"Vzz_1e21_V_per_m2": 6.79, "asymmetry": 0.0, "Vzz_axis": "at 59° to its shortest bond (to S)", "isotope": "139La", "quadrupole_coupling_size_MHz": 33.8, "highest_NQR_line_MHz": 7.25}, "Ce": {"Vzz_1e21_V_per_m2": null}, "S1": {"Vzz_1e21_V_per_m2": 0.29, "asymmetry": 0.29, "isotope": "33S", "quadrupole_coupling_size_MHz": 0.48, "highest_NQR_line_MHz": 0.243}, "S2": {"Vzz_1e21_V_per_m2": 0.28, "asymmetry": 0.26, "isotope": "33S", "quadrupole_coupling_size_MHz": 0.472, "highest_NQR_line_MHz": 0.239}}}, "structure": {"cell": {"a": 7.435, "b": 12.878, "c": 8.402, "beta": 107.16}, "sites": [["Cs", "2a", 0, 0, 0], ["Cs", "4g", 0, 0.3331, 0], ["La", "4h", 0, 0.1666, 0.5], ["Ce", "2d", 0, 0.5, 0.5], ["S", "4i", 0.2325, 0, 0.6889], ["S", "8j", 0.2281, 0.3348, 0.6886]], "relaxed_in": "r²SCAN+rVV10", "starting_structure": "a calculated one from the Alexandria database"}, "ground_state": {"method": "r²SCAN+rVV10", "program": "dft", "energy_above_hull_meV_per_atom": 2, "magnetic_order": "ferromagnetic", "kind_of_order_is_decided_in_this_method": false}, "notes_on_the_results": {"notes": ["In 10²¹ V/m², Vzz comes out as +5.09 (asymmetry 0.01) at Ce. That isn't given as a value, since the f shell may be partly filled, and this calculation can't be relied on for which of its orbitals are filled.", "The remaining notes are on the crystal's structure and ground state.", "The magnetic order is undecided, since the lowest states are too close to rank with confidence. The spins lie 7.4 Å or more apart and hardly couple, so they would be paramagnetic at all but the lowest temperatures."]}, "run_times": {"this_property": ["r²SCAN+rVV10 single point with electric field gradients (12 atoms, 100 k-points, spin-polarised): 37 s on 16 vCPUs (Intel Xeon)."]}}